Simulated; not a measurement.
{"property": "core-level binding energies and their shifts (XPS)", "surface": "bare NiAl(110)", "species": "CH2 (methylene), adsorbed whole. Its C is bonded to 1 Al and 2 Ni of the surface, in a hollow with no atom of the next layer beneath it.", "structure_from": "r²SCAN+rVV10 in our DFT code relaxed it, after a search with a learned potential. It's the lowest structure found in which the adsorbate stays whole, and its reactions, which may lead lower, weren't searched for. In that functional it lies at -3.50 eV from the clean slab and the free adsorbate.", "series": ["Core levels after adsorption of CHx on bare NiAl(110), changing the number of H", "Core levels after adsorption of CH2 on bare silicides and aluminides, changing the compound"], "slab": "The slab was cut from the bulk crystal, with 4 atomic layers. The lowest 2 are held at the bulk's places. Here its cell has 32 Ni, 32 Al, C and 2 H in all, on 0.92 nm², which makes 1.08 of the added species per nm².", "definition": "A binding energy is the energy that takes one electron out of that atom's core shell, with the other electrons relaxed and the nuclei held, as in the main line of an X-ray photoelectron spectrum (XPS). It counts from the Fermi level. For a shift from a gas, the clean face's work function is added. A shift is this line less the other, so that a positive one is a higher binding energy. Its initial-state part is the change in the depth of the shell's Kohn–Sham level without a hole, and its final-state part is the rest, which is negative where the hole is better screened. Satellites, multiplets and vibrations are left out.", "method": "Plane-wave PAW DFT in VASP 6.6.1, in r²SCAN, RPBE and PBEsol, all on that one structure, with a cutoff of 450 eV, real-space projectors, Gaussian smearing of 0.15 eV, a Γ-centred 3×3 mesh, and the Coulomb kernel cut off across the vacuum. The PAW files are Ni, Al_GW, C and H. Each energy is the difference of two self-consistent total energies, with and without the hole (ΔSCF). The hole is spherical and has no spin, and the rest of the core is frozen. The runs have no spin. The electron goes to the Fermi level. Our own classical correction, for a charge and its mirror image with the calculated dipole, takes out the repulsion of the hole's periodic images. Charges are Bader's, from critic2, and count the hole's own. They're only a rough guide to a shift, since a hole makes its atom's basin swell, and the border between two atoms of one element moves easily. So a species' gain of Bader electrons overstates what the hole draws from the slab, most of all where its atom is bonded to the surface. A bond here is a distance within about 0.4 Å of the sum of two covalent radii.", "scale": "The calculation gives only differences, so each functional is made to match one measured line of each element, which no shift depends on: C 1s at 290.84 eV in CH4 gas (as given by Wang and Chong, 2025); Ni 2p3/2 at 852.8 eV from the Fermi level in NiAl (as given by Hsu et al., 1988); Al 2p3/2 at 72.7 eV from the Fermi level in aluminium (as given by Preobrajenski et al., 2021).", "known_errors": "Our lab check was on faces of metals, clean and with atoms or small molecules. r²SCAN missed 19 measured shifts of the substrate's own top atoms by 0.07 eV on average, or 20% of their mean size (RPBE by 0.06 eV and PBEsol by 0.06 eV), and by 0.1 at most, and had the right sign in 15 of the 15 of 0.2 eV or more. It missed 34 binding energies by 0.20 eV on average, or 0.05% (RPBE by 0.26 eV and PBEsol by 0.27 eV), and by 0.7 at most. In a change of those from one species or surface to another it missed by 0.29 eV, or 23% of the changes' mean size. That met our own marks. It had no case like this one, with such a species on this sort of substrate, so these values' errors may be larger. The scale of Al is set in a metallic crystal, and carries over to other materials less well. On such scales r²SCAN's binding energies of gases were off from measurements by -0.1 to +0.1 eV for Sn, -1.2 to -0.3 eV for Ti, -1.1 to -0.3 eV for Cr, +0.3 to +0.4 eV for Fe and +0.2 to +0.9 eV for Co (at most 0.3%), and no other element was tested. A distance between such a line and another element's has that error too, and shifts between like compounds should be surer. On the molecules by which we chose the PAW files, r²SCAN's shifts differed on average from those of all-electron PySCF, whose whole core relaxes, by 0.05 eV for C (1%; 10 molecules; 0.03 eV in the final-state part alone), 0.08 eV for Ni (8%; 3 molecules; 0.23 eV in the final-state part alone) and 0.15 eV for Al (6%; 6 molecules; 0.09 eV in the final-state part alone). In tests on Al, Cu or Ru, a line moved by 0.02 eV on average and 0.07 at most with the holes twice as far apart, at the same coverage (6 holes, in PBEsol); by 0.01 eV on average and 0.02 at most with a finer k-mesh (6 holes, in PBEsol); by 0.04 eV on average and 0.14 at most with a cutoff of 600 eV and exact projectors (6 holes, in r²SCAN). At the top of a tall species the holes' distance moved one by 0.11 eV. No thicker slab of a metal was tested. No shift of a surface species from a free molecule was checked against measurements, and such a one also has the error of the face's vacuum level. The lines are for this coverage, and include the field of the species in the other cells. In three PBEsol tests outside metals, a quarter of the coverage moved a line by 0.14 to 0.37 eV, or 14 to 27% of the species' change to the vacuum level. A line also depends on its structure: bonds 0.02 Å shorter moved one molecule's Hf 4f by 0.22 eV.", "substrate": {"about": "Its own lines are of a hole in a supercell of 128 atoms of the bulk crystal, at the slab's calculated lattice. The scales' crystals have lattices of their own, so even a pure metal's line can differ a little from the one that sets its scale.", "binding_energy_eV": {"Ni 2p3/2": {"r²SCAN": 852.87, "RPBE": 852.87, "PBEsol": 852.87}, "Al 2p3/2": {"r²SCAN": 72.42, "RPBE": 72.48, "PBEsol": 72.46}}, "clean_face's_work_function_eV": {"r²SCAN": 4.83, "RPBE": 4.62, "PBEsol": 4.81}, "work_function_with_the_species_in_r²SCAN_eV": 4.57}, "lines": [{"line": "C 1s", "atom": "C1", "which_is": "C in CH2, bonded to 2 H, and to 2 Ni and Al of the surface", "atoms_like_it_with_itself": 1, "bond_lengths_ang": {"H": [1.09, 1.12], "surface Ni": [1.98, 2.03], "surface Al": [2.07]}, "height_over_the_clean_face's_outermost_heavy_atom_ang": 1.3, "binding_energy_eV": {"r²SCAN": 283.0, "RPBE": 283.11, "PBEsol": 283.25}, "shifts": [{"from": "free CH4's C bonded to 4 H", "eV": {"r²SCAN": -3.01, "RPBE": -3.12, "PBEsol": -2.78}, "initial-state_part_in_r²SCAN_eV": 1.86, "final-state_part_in_r²SCAN_eV": -4.87}], "in_r²SCAN": {"bader_charge_without_and_with_the_hole_e": [-0.82, -1.39], "species'_gain_of_bader_electrons_with_the_hole": 0.85, "correction_for_the_hole's_images_already_included_eV": -0.01}}, {"line": "Ni 2p3/2", "atom": "Ni2", "which_is": "surface Ni bonded to 6 Al and 4 Ni, and to C of the species", "atoms_like_it_with_itself": 2, "bond_lengths_ang": {"Al": [2.41, 2.47, 2.49, 2.51, 2.53, 2.53], "Ni": [2.64, 2.83, 2.88, 2.99], "species C": [2.03]}, "height_over_the_clean_face's_outermost_heavy_atom_ang": -0.1, "binding_energy_eV": {"r²SCAN": 852.8, "RPBE": 852.79, "PBEsol": 852.78}, "shifts": [{"from": "the substrate's own line", "eV": {"r²SCAN": -0.07, "RPBE": -0.09, "PBEsol": -0.09}, "initial-state_part_in_r²SCAN_eV": 0.05, "final-state_part_in_r²SCAN_eV": -0.12}], "in_r²SCAN": {"bader_charge_without_and_with_the_hole_e": [-1.2, -0.5], "range_of_the_like_atoms'_initial-state_shifts_from_this_one_eV": [0.0, 0.1], "correction_for_the_hole's_images_already_included_eV": 0.0}}, {"line": "Al 2p3/2", "atom": "Al3", "which_is": "surface Al bonded to 6 Ni and 4 Al, and to C of the species", "atoms_like_it_with_itself": 1, "bond_lengths_ang": {"Ni": [2.43, 2.44, 2.47, 2.52, 2.53, 2.55], "Al": [2.83, 2.86, 2.88, 2.96], "species C": [2.07]}, "height_over_the_clean_face's_outermost_heavy_atom_ang": 0.0, "binding_energy_eV": {"r²SCAN": 72.76, "RPBE": 72.79, "PBEsol": 72.77}, "shifts": [{"from": "the substrate's own line", "eV": {"r²SCAN": 0.34, "RPBE": 0.31, "PBEsol": 0.31}, "initial-state_part_in_r²SCAN_eV": 0.39, "final-state_part_in_r²SCAN_eV": -0.05}], "in_r²SCAN": {"bader_charge_without_and_with_the_hole_e": [1.82, 0.4], "correction_for_the_hole's_images_already_included_eV": 0.0}}], "agreement_of_the_functionals": {"shifts_whose_sign_they_agree_on": 2, "shifts_whose_sign_they_disagree_on": 0, "other_shifts_within_0.1_eV_of_zero_in_one_or_more": 1, "their_mean_span": "0.13 eV, or 11% of the shifts' mean size"}, "clean_face's_top_atoms'_binding_energies_in_r²SCAN_eV": ["Al bonded to 6 Ni and 4 Al, 0.0 Å deep: 72.25", "Ni bonded to 6 Al and 4 Ni, 0.2 Å deep: 852.50", "Al bonded to 8 Ni and 6 Al, 2.1 Å deep: 72.27", "Ni bonded to 8 Al and 6 Ni, 2.1 Å deep: 852.83"], "structure": {"about": "In Å, with z along the outward normal. The atoms with lines are numbered, and the rest of the species and the slab's nearest atoms follow.", "cell_ang": [[11.43, 0.0, 0.0], [-5.715, 8.082, 0.0], [0.0, 0.0, 19.0]], "atoms": ["C1 0.00 0.00 0.00", "Ni2 1.37 0.52 -1.40", "Al3 0.08 -1.58 -1.33", "H 0.18 0.71 0.81", "H -0.14 -0.95 0.58", "Ni -1.27 0.58 -1.40", "Al 0.06 0.51 -3.43", "Ni 1.51 -3.53 -1.52", "Ni -1.39 -3.52 -1.51", "Al 2.89 0.52 -3.37", "Al 0.05 2.66 -1.34", "Ni 1.48 -1.51 -3.43", "Ni -1.36 -1.51 -3.41", "Al 2.91 -1.48 -1.32", "Al 2.90 2.54 -1.30", "Ni 1.48 2.52 -3.40", "Al 0.06 -3.54 -3.41", "Al -2.80 -1.47 -1.32", "Ni 4.36 0.53 -1.49"]}, "run_times": ["the ground state of a slab in VASP, in PBEsol and then RPBE and then r²SCAN (67 atoms): 913 s on 16 vCPUs (AMD EPYC).", "a core hole of a slab in VASP, in PBEsol and then RPBE and then r²SCAN, 3 runs (67 atoms): 795 to 1,199 s each on 16 vCPUs (AMD EPYC, Intel Xeon)."]}